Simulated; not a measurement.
{"formula": "C14H16ClNO2", "space_group": "P2_1", "property": "orbital make-up of the electronic states", "method": {"name": "r²SCAN+rVV10, with Löwdin's projections of the states", "program": "our DFT code", "known_error": "In our tests on 61 crystals, our DFT code and VASP agreed within 0.05 eV on a centre and 1 point on a share nine times in ten, but another choice of orbitals often changes a share by 10 to 60% of itself, and typically moves a centre by 0.1 eV, or by 0.3 for an early metal's d and 0.7 for a metal's p."}, "notes": ["Our DFT code projects the states on free atoms' orbitals, made orthogonal by Löwdin's method, and our own script averages over energy, so counts and shares are approximate.", "A shell's centre is the mean energy of the middle 80% of its filled states, over all its element's atoms, and its marks are the means around their 10% and 90% points. Its count includes its share of the bonds, so a formally empty shell has one too.", "What a shell has below the lowest energy that is counted, as in the 2s bands of N, O and F, is left out, so its count can be short.", "Energies are from the valence-band top, and states are counted down to −12 eV. A shell may have gaps between its marks, so its centre is a mean and needn't be a level. Weight in a distant band can pull a mark far out, and the centre too.", "The shares of the highest filled and the lowest empty state are means over any states that are degenerate with them. Those within 0.3 eV can differ, since a flatter band nearby can outweigh that state.", "The rest of the states lies in shells that aren't named, such as most elements' outer s, or in no orbital, as between the atoms.", "The remaining notes are on the crystal's structure and ground state.", "In a crystal of molecules, the gap in r²SCAN+rVV10 was typically 35 to 45% narrower than by G₀W₀ in our tests."], "structure": {"cell": {"a": 7.467, "b": 9.186, "c": 9.059, "beta": 97.68}, "sites": [["C", "2a", 0.0125, 0, 0.1442], ["C", "2a", 0.0204, 0.5906, 0.7397], ["C", "2a", 0.0839, 0.3706, 0.8783], ["C", "2a", 0.1475, 0.5548, 0.6469], ["C", "2a", 0.1939, 0.0699, 0.7019], ["C", "2a", 0.2113, 0.3319, 0.786], ["C", "2a", 0.2419, 0.4249, 0.6706], ["C", "2a", 0.3012, 0.1837, 0.8012], ["C", "2a", 0.2989, 0.9049, 0.4992], ["C", "2a", 0.3357, 0.9649, 0.6568], ["C", "2a", 0.3637, 0.7127, 0.005], ["C", "2a", 0.3786, 0.7634, 0.1664], ["C", "2a", 0.4516, 0.2165, 0.0482], ["C", "2a", 0.4902, 0.5525, 0.3182], ["H", "2a", 0.06, 0.2991, 0.969], ["H", "2a", 0.1119, 0.0304, 0.0728], ["H", "2a", 0.0914, 0.0194, 0.7602], ["H", "2a", 0.1253, 0.1249, 0.6034], ["H", "2a", 0.1714, 0.6243, 0.5551], ["H", "2a", 0.1638, 0.8575, 0.4782], ["H", "2a", 0.2553, 0.7429, 0.215], ["H", "2a", 0.2692, 0.7821, 0.934], ["H", "2a", 0.3065, 0.9917, 0.4178], ["H", "2a", 0.3367, 0.396, 0.5948], ["H", "2a", 0.3109, 0.6016, -0.0034], ["H", "2a", 0.3551, 0.8739, 0.7354], ["H", "2a", 0.3974, 0.8212, 0.4814], ["H", "2a", 0.4034, 0.329, 0.0544], ["H", "2a", 0.4095, 0.8797, 0.1756], ["H", "2a", 0.4549, 0.1676, 0.1583], ["O", "2a", 0.3214, 0.133, 0.9519], ["O", "2a", 0.3431, 0.5158, 0.3505], ["N", "2a", 0.4763, 0.1818, 0.7482], ["Cl", "2a", 0.104, 0.2504, 0.2931]], "relaxed_in": "r²SCAN+rVV10", "starting_structure": "a measured one from the Crystallography Open Database"}, "values": {"filled_shells": {"C 2p": {"electrons_per_atom": 2.8, "centre_eV": -4.51, "lower_mark_eV": -8.6, "upper_mark_eV": -1.2}, "H 1s": {"electrons_per_atom": 0.7, "centre_eV": -4.81, "lower_mark_eV": -9.3, "upper_mark_eV": -2.2}, "O 2p": {"electrons_per_atom": 4.5, "centre_eV": -2.92, "lower_mark_eV": -7.0, "upper_mark_eV": -0.2}, "N 2p": {"electrons_per_atom": 3.4, "centre_eV": -4.39, "lower_mark_eV": -9.9, "upper_mark_eV": -0.2}, "Cl 3p": {"electrons_per_atom": 5.1, "centre_eV": -2.76, "lower_mark_eV": -6.0, "upper_mark_eV": -1.0}}, "shares_within_0.3_eV_of_the_valence_band_top_percent": {"C 2p": 44, "O 2p": 28, "N 2p": 14, "Cl 3p": 10, "H 1s": 2, "the rest": 2}, "shares_within_0.3_eV_of_the_conduction_band_bottom_percent": {"C 2p": 87, "H 1s": 2, "Cl 3p": 1, "O 2p": 1, "the rest": 8}, "shares_of_the_highest_filled_state_percent": {"C 2p": 54, "O 2p": 22, "Cl 3p": 15, "N 2p": 6, "H 1s": 2, "the rest": 2}, "shares_of_the_lowest_empty_state_percent": {"C 2p": 84, "H 1s": 3, "Cl 3p": 1, "O 2p": 1, "N 2p": 1, "the rest": 10}}, "ground_state": {"method": "r²SCAN+rVV10", "program": "our DFT code", "energy_above_hull_meV_per_atom": 193, "magnetic_order": "none"}, "notes_on_the_results": {"notes": ["The remaining notes are on the crystal's structure and ground state.", "Its volume ends 7% smaller than in the measured structure from which it began. The calculation leaves out thermal and zero-point expansion."]}, "run_times": {"this_property": ["Our DFT code, r²SCAN+rVV10 single point with density of states (68 atoms, 36 k-points, 336-point k-mesh for the density of states): 2.7 min on 16 vCPUs (AMD EPYC)."]}}